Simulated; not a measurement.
{"formula": "LaZnSi", "space_group": "I-4m2", "property": "electric field gradients and quadrupole couplings", "method": {"name": "r²SCAN", "program": "dft", "known_error": "In our tests on 74 crystals, none a known magnet or with a U, 83 quadrupole couplings lay typically 10% from the measured ones, but small ones can be far off, and in four salts with nearly degenerate d orbitals Fe's Mössbauer splittings were mostly 1.6 to 3 times too large."}, "notes": ["The gradients are for atoms at rest. Vzz is the tensor's principal value of largest size. A coupling is the size of eQVzz/h, for the isotope's tabulated quadrupole moment Q (Stone, IAEA, INDC(NDS)-0833, 2021). A site's number counts its element's sites in the structure's order.", "The gradients are those of the magnetic state, whose order, uneven filling of the orbitals or slight distortion can give a site a gradient or an asymmetry that the structure's symmetry forbids. Where it makes a site's atoms differ, the largest is given. An NQR line leaves out the hyperfine field of that order, which would split it."], "caution": "Some of these results are doubtful; see the notes after them.", "values": {"sites": {"La1": {"Vzz_1e21_V_per_m2": -2.16, "asymmetry": 0.0, "Vzz_axis": "along c", "isotope": "139La", "quadrupole_coupling_size_MHz": 10.8, "highest_NQR_line_MHz": 2.31}, "La2": {"Vzz_1e21_V_per_m2": 1.15, "asymmetry": 0.0, "Vzz_axis": "along c", "isotope": "139La", "quadrupole_coupling_size_MHz": 5.73, "highest_NQR_line_MHz": 1.23}, "Zn": {"Vzz_1e21_V_per_m2": 4.58, "asymmetry": 0.4, "isotope": "67Zn", "quadrupole_coupling_size_MHz": 13.5, "highest_NQR_line_MHz": 3.93}, "Si": {"Vzz_1e21_V_per_m2": -2.39, "asymmetry": 0.58}}}, "structure": {"cell": {"a": 4.294, "c": 14.569}, "sites": [["La", "2a", 0, 0, 0], ["La", "2c", 0, 0.5, 0.25], ["Zn", "4e", 0, 0, 0.4154], ["Si", "4f", 0, 0.5, 0.6682]], "relaxed_in": "r²SCAN", "starting_structure": "a calculated one from the Alexandria database"}, "ground_state": {"method": "r²SCAN", "program": "dft", "energy_above_hull_meV_per_atom": 28, "magnetic_order": "ferromagnetic", "kind_of_order_is_decided_in_this_method": false}, "notes_on_the_results": {"notes": ["At Zn and Si, a coarser mesh of k-points may change the gradient by up to a quarter, or by 0.04 × 10²¹ V/m² where it is small.", "The remaining notes are on the crystal's structure and ground state.", "The crystal lies 28 meV per atom above another structure of this formula, one built by analogy with a form of LaZnSn, in space group P6_3/mmc.", "The magnetic order is undecided, since a rougher run with opposed spins, which are slight within the atomic spheres, ended near or below parallel spins and wasn't followed up. DFT often gives a metal weak moments that the real one lacks, so this one's may not be real."]}, "run_times": {"this_property": ["r²SCAN single point with electric field gradients, 2 runs (6 atoms, spin-polarised): 41 s (1,728 k-points) and 57 s (3,087 k-points) on 16 vCPUs (Intel Xeon)."]}}